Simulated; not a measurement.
{"formula": "MnVSe4", "space_group": "C2/m", "property": "magnetic moments under pressure", "method": {"name": "r²SCAN+rVV10, from cells of slightly less and more volume with the shape and atoms relaxed, at 0 K", "program": "dft", "known_error": "In our tests of r²SCAN on three strongly magnetic metals, the net moment's fall with pressure was within 12% of the measured one in two of them, but three times too small in YFe₂, and in 29 crystals whose d ln m/d ln V was 1 or more, another meta-GGA found no magnetic order in half, and typically differed by a factor of two in the rest."}, "notes": ["Its molecules, chains or layers are only weakly bound to one another, so the modulus, and any slope per GPa, is rough.", "The remaining notes are on the crystal's structure and ground state.", "Without a U, r²SCAN+rVV10 can turn an insulating sulfide or selenide with moments into a metal, as r²SCAN did GaV₄S₈ in our tests, though most such metals had no gap in HSE06 either.", "r²SCAN+rVV10 can give a metal moments that are too large, or that the real one lacks, and can choose the wrong order."], "structure": {"cell": {"a": 13.204, "b": 3.461, "c": 6.166, "beta": 118.14}, "sites": [["Mn", "2a", 0, 0, 0], ["V", "2d", 0, 0.5, 0.5], ["Se", "4i", 0.1247, 0, 0.455], ["Se", "4i", 0.376, 0, 0.04]], "relaxed_in": "r²SCAN+rVV10", "starting_structure": "a calculated one from the Alexandria database"}, "values": {"log_moment_slope_with_log_volume": 0.33, "hydrostatic_bulk_modulus_GPa": 36.3}, "ground_state": {"method": "r²SCAN+rVV10", "program": "dft", "energy_above_hull_meV_per_atom": 6, "magnetic_order": "ferromagnetic"}, "notes_on_the_results": {"notes": ["With 2% less and more volume (steps of 0.02 in ln V), and the shape and atoms relaxed, in the same magnetic order, the pressure changes by +0.80 and −0.66 GPa, which is a bulk modulus of 36.3 GPa. Each 1% of volume changes a by 0.59%, b by 0.14% and c by 0.13%, and the angles too.", "The integral of the spin density's size, which is 1.02 μB per atom, changes by −0.70% when squeezed and by +0.64% when stretched, so d ln m/d ln V is 0.33. The net moment changes by +0.002 and −0.001 μB per formula unit."]}, "run_times": {"this_property": ["r²SCAN+rVV10 relaxation in a fixed cell, 9 runs (6 atoms, 768 k-points, spin-polarised): from 21 s (1 step) to 35 s (3 steps) on 16 vCPUs (AMD EPYC), summing to 4.4 min."]}}